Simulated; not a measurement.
{"formula": "BaY2PdO5", "space_group": "P4/mbm", "property": "effective masses", "method": {"name": "r²SCAN without spin–orbit coupling or phonons, as the bare bands' conductivity masses, averaged over each edge's carriers at 300 K", "program": "The DFT code and BoltzTraP2 26.3.1"}, "notes": ["A carrier's mass is the harmonic mean over directions.", "The distance to the next band is the least at one k-point, among the states within 0.1 eV of the edge.", "Coordinates of k are in the reciprocal axes of the conventional cell.", "The remaining notes are on the crystal's structure and ground state.", "In our tests on compounds of Rh, Ir, Pd, Pt or Au with oxygen or a halogen, the gap in r²SCAN was typically 30 to 50% narrower than HSE06's, which may itself be too wide."], "caution": "Some of these results are doubtful; see the notes after them.", "values": {"electron_mass_mₑ": 3.9, "electron_masses_by_direction_mₑ": {"in the ab plane": 7.3, "along c": 2.0}, "electron_density_of_states_mass_mₑ": 9.9, "effective_density_of_conduction_states_at_300_K_per_cm3": 7.8e+20, "conduction_bottom_at": "near k = (0.32, 0.25, 0.5)", "distance_to_the_next_conduction_band_eV": 0.0, "hole_mass_mₑ": 3.0, "hole_masses_by_direction_mₑ": {"in the ab plane": 3.4, "along c": 2.4}, "hole_density_of_states_mass_mₑ": 4.9, "effective_density_of_valence_states_at_300_K_per_cm3": 2.7e+20, "valence_top_at": "Z", "distance_to_the_next_valence_band_eV": 0.0}, "structure": {"cell": {"a": 6.526, "c": 5.86}, "sites": [["Ba", "2a", 0, 0, 0], ["Y", "4h", 0.1736, 0.6736, 0.5], ["Pd", "2d", 0, 0.5, 0], ["O", "2b", 0, 0, 0.5], ["O", "8k", 0.3593, 0.8593, 0.2587]], "relaxed_in": "r²SCAN", "starting_structure": "a measured one from the Crystallography Open Database"}, "ground_state": {"method": "r²SCAN", "program": "dft", "energy_above_hull_meV_per_atom": 0, "magnetic_order": "none"}, "notes_on_the_results": {"on_the_method": {"known_error": "We have no test on bands as narrow as its electrons' and holes', whose masses depend strongly on the functional, and whose real carriers often hop as small polarons."}}, "run_times": {"this_property": ["r²SCAN single point with band energies, 2 runs (18 atoms, 36 k-points): 6 s (bands at 1 k-point) and 11 s (bands at 30 k-points) on 4 vCPUs (AMD EPYC).", "r²SCAN single point with band energies, 4 runs (18 atoms, 36 k-points): from 10 s (bands at 175 k-points) to 30 s (bands at 256 k-points) on 16 vCPUs, summing to 72 s.", "BoltzTraP2, band interpolation and Boltzmann transport (18 atoms, 8 bands, 421 irreducible k-points): 7 s on 4 vCPUs (Intel Xeon).", "Together these used 21 vCPU-minutes."]}}